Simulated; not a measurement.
{"formula": "Sr2DyNbO6", "space_group": "P2_1/c", "property": "point defect", "of": {"defect": "La on Sr's site"}, "method": {"name": "HSE06 supercell at one k-point, with the atoms held where r²SCAN left them after a search in PBEsol, and corrected for its size", "program": "VASP 6.6.1, with our DFT code for the band gap and the permittivities, and pydefect 0.10.1 for the correction"}, "notes": ["Charges from +1 to −1 were calculated, in a supercell of 80 atoms whose images lie 11.6 Å apart. There, at one mean-value k-point, away from Γ, VASP relaxed ten defect structures with PBEsol, and then, with r²SCAN, the best at each charge that the defect held. A relaxation stops, often at its first step in the second functional, once it is predicted to gain under 4 meV more in the first or 8 meV in the second, and that gain is counted. One that runs out of steps may have up to 50 meV left. The size correction (after Kumagai and Oba) uses a static permittivity of 29 to 35 by axis.", "Only the nearest neighbours are listed, so longer bonds may be left out.", "In such a compound of Nb, HSE06's gap may be too wide as well as too narrow, and the levels' depths err with it.", "The remaining notes are on the crystal's structure and ground state.", "Dy is calculated as trivalent, with its 4f electrons held in the core, so their moment and levels are left out. Its PAW file is pslibrary's, regenerated with an added f projector that was set by agreement with VASP.", "The gap in r²SCAN is usually too narrow, but the 4f levels that are left out, above all Pr's and Tb's, can really lie inside a wide gap, and make the real one narrower still."], "caution": "Some of these results are doubtful; see the notes after them.", "values": {"host_band_gap_eV": 4.87, "stable_charges": [1, 0], "further_charges_may_be_stable": true, "transition_levels": [{"charges": "+1/0", "above_valence_band_eV": 4.52, "below_conduction_band_eV": 0.35}]}, "structure": {"cell": {"a": 5.806, "b": 5.887, "c": 10.067, "beta": 125.01}, "sites": [["Sr", "4e", 0.2583, 0.0375, 0.7496], ["Dy", "2a", 0, 0, 0], ["Nb", "2d", 0.5, 0, 0.5], ["O", "4e", 0.1837, 0.0243, 0.2654], ["O", "4e", 0.2676, 0.6968, 0.0416], ["O", "4e", 0.351, 0.2253, 0.0453]], "relaxed_in": "r²SCAN", "starting_structure": "a calculated one from the Open Quantum Materials Database"}, "ground_state": {"method": "r²SCAN", "program": "our DFT code", "energy_above_hull_meV_per_atom": 0, "magnetic_order_without_4f_moments": "none"}, "notes_on_the_results": {"notes": ["VASP then ran HSE06 on two of the defect's structures and on the perfect cell, with the atoms held. Those are the states that were stable in r²SCAN or might become so, with any other spin that lay lowest in PBEsol but that neither of the two could hold, and the hybrid hasn't tested any other charge. The valence-band top is the perfect cell's highest level, moved by r²SCAN's step from its k-point to the true top, and the gap of 4.9 eV is HSE06's by our DFT code. The 4f electrons of Dy are held in the core, so any band edge, level or trapping that they would bring is left out.", "As the Fermi level rises through the gap, the defect's charge goes from +1 to 0. (+1/0) lies 4.52 eV above the valence-band top and 0.35 eV below the conduction-band bottom. No negative state was found to be stable in the gap (but no starting structure put a second electron into the first one's distortion).", "Counting from the valence-band top, the study from r²SCAN's energies, in the same gap, has (+1/0) at 4.33 eV. That study's energy at a charge of 0 isn't plain r²SCAN's, whose self-interaction tends to spread a carrier. The trapped electron's energy is taken from its orbital, as calculated in the same structure without that carrier.", "At a charge of +1, it has 8 O at 2.40 to 2.87 Å, where Sr had 8 O at 2.51 to 2.92 Å. At a charge of 0, with one unpaired electron and 82% of the atoms' spin on one Nb, it has 8 O at 2.45 to 2.93 Å, where Sr had 8 O at 2.51 to 2.92 Å.", "With self-interaction taken out, the study in r²SCAN traps an electron 0.55 eV from the conduction-band bottom, at a charge of 0. Methods can differ by half an eV or more on such a carrier, even on one structure.", "Where La has a partly filled d or f shell, its levels are less sure, since its structures and spins come from semilocal functionals, and a hybrid too can misplace such a shell. At a charge of −1 the extra electrons spread widely from each of the search's usual starting structures that settled in PBEsol, whose conduction band lies too low. So four distorted starting structures were relaxed again at a k-point where that band lies 0.14 eV higher. None gave a settled structure with those electrons localised in the gap. A DX centre isn't ruled out."], "on_the_method": {"known_error": "Twenty donors' levels were 0.13 eV from measured ones on average, but the eight deeper than 0.1 eV were 0.3 off and the worst 1.2."}}, "run_times": {"this_property": ["Our DFT code, r²SCAN single point (20 atoms, 36 k-points): 15 s on 4 vCPUs (AMD EPYC).", "Our DFT code, HSE06 single point with band energies (20 atoms, 24 k-points, bands at 5 k-points): 1.9 min on 16 vCPUs (AMD EPYC).", "Our DFT code, r²SCAN single point with band energies (20 atoms, 64 k-points, bands at 4 k-points): 21 s on 4 vCPUs (AMD EPYC).", "Our DFT code, r²SCAN DFPT Γ-point phonons, permittivity and Born charges with their ground state (20 atoms, 36 k-points, 144-point k-mesh for the field's response in a reduced basis): 8.5 min on 16 vCPUs (AMD EPYC).", "pydefect, finite-size charge corrections, 16 runs: 2 to 4 s each on 4 vCPUs, summing to 40 s.", "Its runs, timed or not, include those on the perfect crystal, and the semilocal search for the defect's structures."]}}